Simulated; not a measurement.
{"property": "capture of carriers at a defect's level", "host": "β-Si₃N₄", "formula": "Si3N4", "space_group": "P6_3/m", "defect": "C on a site of Si next to P on a site of Si", "symbol": "C_Si–P_Si", "level": "(+1/0)", "method": "Every value is calculated by DFT, and not measured, in our plane-wave PAW DFT code. Each is under its method's name: the screened hybrid HSE06; DD-r²SCAN, which is r²SCAN with a share of 1/ε∞ = 0.248 of unscreened exact exchange; the middle-range hybrid HISS; or plain r²SCAN, whose gap is too narrow. The cell has 168 sites, on r²SCAN's lattice, with one mean-value k-point and smooth cutoffs centred on 480 eV (HSE06 and HISS) and 510 eV (DD-r²SCAN and r²SCAN). Each charge's start came from a search of many sites, shapes and spins in r²SCAN and HSE06, on an earlier build. HSE06 relaxed those starts. To find two states that a downhill path joins, one charge's structure is then given the other charge and relaxed. Each method relaxed both states at those spins, and followed each along the line through the minima, with closed shells kept unpolarised. Lower electronic states were searched for at both minima's structures, and not at the other points. The points take a looser SCF tolerance than the default, which moved a test's energy by under 0.2 meV. Where the carrier leaves its orbital on the defect, the difference of the two curves is extended as a straight line. Levels have Kumagai and Oba's correction (Phys. Rev. B 89, 195205), and count from that method's own band edges. The ions beyond the cell are added, as a second vibration that a point charge displaces, to the relaxation energies, Huang–Rhys factors, light, barriers and cross-sections. Cross-sections follow Alkauskas, Yan and Van de Walle (Phys. Rev. B 90, 075202), on each method's anharmonic curves. All take HSE06's electron–phonon coupling with the bands within 26 meV of the edge, uncorrected for the cell's charge, and a point charge's Sommerfeld factor at HSE06's harmonic mean mass. That analysis is by our own code. There is no spin–orbit coupling, dispersion term, vibrational entropy or narrowing of the gap by vibrations.", "lab_check": {"result": "This kind missed most of the marks that were set before it was compared with measurements. Only its levels passed. The figures are HSE06's, mostly for Si, Ge and GaN, and no gate oxide or silicon nitride was checked.", "levels": "Passed in HSE06 and DD-r²SCAN, and missed in the other two. 55 of 57 were found, and missed by 0.13 eV on average (10% of the gap), and by up to 0.67. DD-r²SCAN's missed by 0.13, HISS's by 0.18 and r²SCAN's by 0.28. Differences within a host missed by 0.14 eV, which is 90% of their mean size, though those over 0.2 eV had the right sign in 93% of pairs. The only three in oxides (Ga₂O₃ and ZnO) were all about 0.4 eV too shallow (34 to 71% of their depth). HSE06's gaps of GaN and AlN are 8% too narrow, and the other hybrids' 5 to 16% too wide. Oxides' gaps may be further off.", "relaxation_energies": "Missed. 20 were too large by 0.17 eV on average (53% of the measured mean), as an offset and not a factor, and the other hybrids' were larger still. In GaN about 0.07 eV of that comes from how the measured ones are defined. Changes within a host were good to 28%, and those over 0.1 eV had the right sign in 96% of pairs. Ten phonon energies were 37% too low, largely as they leave out the ions beyond the cell.", "light": "Missed. All 16 energies were too low, by 0.45 eV on average (17%; DD-r²SCAN's missed by 12% and HISS's by 11%) and by up to 1.3 in ZnO, though changes over 0.2 eV within a host all had the right sign. Ten widths in GaN were within 11% on average, but their order was unreliable.", "cross_sections": "Missed badly. 30 of 44 got a value. The 16 that release under three times their relaxation energy were off by a median factor of 10, and by up to 10⁵. The other 14 were off by a median factor of about 6,000, and by up to 10¹⁰ or more, nearly all too low, as were all 7 at attractive centres.", "barriers": "Missed. The cross-sections' own had a value for only 11, which missed by 0.02 eV on average, or as much as their size. Of the 16 classical barriers on the curves, 8 were under 0.1 eV, and the rest were 0.12 to 2.3 eV. So a high barrier or a small cross-section here doesn't show that the real capture is slow."}, "known_error": "A random sample, of 69 levels of 25 defects, was repeated in HSE06 in a cell about twice as large, at one k-point. In gaps over 2 eV the levels moved by 0.3% of the gap on average, the relaxation energies by 1.5% of their mean and the barriers by 5% of theirs. In narrower gaps those were 1.3%, 7% and 27%, the last mostly in a few cases. Cross-sections typically moved under twofold, but at worst by over 10⁵ (in Ge). By the later, fuller set of those repeats, about one in nine distances between the minima, and one in seven Huang–Rhys factors, moved by 10% or more. Searching 26 crossings in all coordinates changed their barriers by about 20% of their mean, and lowered 5 by over 0.1 eV. In a small cell, VASP's HSE06 repeated 172 sums of the two relaxation energies to 0.3% of their mean in the wider gaps, and to 0.5% in the narrower. In one more it ended in another electronic state, and was 55% higher. A barrier that rests on an extended curve is rough. Searching 61 defects again, with three times the random moves, found a lower state at 7 of their 183 stable charges (4%).", "definitions": "Q is the mass-weighted distance along the straight line from the higher charge's minimum (x = 0) to the lower's (x = 1). A charge's relaxation energy is its energy at the other's structure above its own minimum. Its phonon energy is from the cell's curvature along Q about that minimum, and its Huang–Rhys factor counts the phonons in its relaxation. A barrier on the curves is the least classical energy at which the two states meet, with the carrier at its band's edge. Tunnelling or a crossing off the line can make a real activation energy far lower, and a repulsive centre's field adds to it. Marcus's is (released − λ)²/4λ, for the mean relaxation energy λ, where the two are within twofold. A capture is inverted if it releases more than the final charge's relaxation energy. Light's energies are vertical ones, between the level and that band's edge. They're given where they lie in the gap and both charges keep the carrier on the defect, and don't show that it glows. A width is at half height, for a Gaussian. It takes one vibration along the line for all those in the cell, and so is narrower than they would give wherever soft and stiff ones both take part. A cross-section is for direct capture by many phonons alone, into one final structure, and is the coefficient over √(3kT/m), with the density-of-states mass. It leaves out capture through excited or hydrogen-like states, other vibrations, Auger capture and light, so a real one can be far larger. The carrier is taken to be in its band, though many oxides trap holes by themselves. A host's atom between the sites, with an empty site beside it, has sometimes just swung aside by about 1 Å, with its bonds whole. A small v is a vacancy.", "notes_with_values_in_HSE06_unless_they_name_another_method": ["Some of these results are doubtful; see the notes after them."], "band_gap_eV": {"HSE06": 5.77, "DD-r²SCAN": 6.95, "HISS": 6.62, "r²SCAN": 4.99}, "level_above_valence_band_eV": {"HSE06": 2.72, "DD-r²SCAN": 3.13, "HISS": 3.1, "r²SCAN": 2.09}, "distance_between_the_minima_u½Å": {"HSE06": 0.88, "DD-r²SCAN": 0.87, "HISS": 0.86, "r²SCAN": 0.9}, "longest_move_of_an_atom_Å": {"HSE06": 0.09, "DD-r²SCAN": 0.09, "HISS": 0.08, "r²SCAN": 0.1}, "part_of_each_relaxation_energy_from_ions_beyond_the_cell_eV": 0.21, "states": [{"charge": 1, "net_spin_μB": 0, "structure_in_HSE06": "One C lies 0.48 Å from a 4-fold site of Si, with 3 N at 1.36 to 1.43 Å. One P lies on a 4-fold site of Si, with 4 N at 1.56 to 1.68 Å. Those two atoms are 3.29 Å apart.", "relaxation_energy_eV": {"HSE06": 0.76, "DD-r²SCAN": 0.83, "HISS": 0.85, "r²SCAN": 0.73}, "phonon_energy_meV": {"HSE06": 79, "DD-r²SCAN": 84, "HISS": 87, "r²SCAN": 75}, "Huang_Rhys_factor": {"HSE06": 8.7, "DD-r²SCAN": 9.0, "HISS": 9.0, "r²SCAN": 8.6}}, {"charge": 0, "net_spin_μB": 1, "structure_in_HSE06": "One C lies 0.51 Å from a 4-fold site of Si, with 3 N at 1.44 to 1.46 Å. One P lies on a 4-fold site of Si, with 4 N at 1.54 to 1.68 Å. Those two atoms are 3.36 Å apart.", "relaxation_energy_eV": {"HSE06": 0.75, "DD-r²SCAN": 0.82, "HISS": 0.84, "r²SCAN": 0.73}, "phonon_energy_meV": {"HSE06": 77, "DD-r²SCAN": 82, "HISS": 85, "r²SCAN": 73}, "Huang_Rhys_factor": {"HSE06": 8.7, "DD-r²SCAN": 9.1, "HISS": 9.1, "r²SCAN": 8.7}}], "electron_capture": {"reaction": "C_Si–P_Si(+1) + e⁻ → C_Si–P_Si(0)", "centre": "attractive", "energy_released_eV": {"HSE06": 3.05, "DD-r²SCAN": 3.83, "HISS": 3.53, "r²SCAN": 2.9}, "barrier_on_the_curves_eV": {"DD-r²SCAN": "over 2.5", "HISS": "over 2.5"}, "Marcus's_barrier_eV": {"HSE06": 1.73, "DD-r²SCAN": "over 2.5", "HISS": 2.11, "r²SCAN": 1.61}, "emitted_light_eV": {"HSE06": 2.3, "DD-r²SCAN": 3.0, "HISS": 2.68, "r²SCAN": 2.17}, "its_width_at_0_K_eV": {"HSE06": 0.61, "DD-r²SCAN": 0.65, "HISS": 0.67, "r²SCAN": 0.6}, "absorbed_light_that_frees_the_carrier_eV": {"HSE06": 3.81, "DD-r²SCAN": 4.65, "HISS": 4.38, "r²SCAN": 3.63}, "doubts_on_the_cross_section": "In HSE06 the capture releases over three times its relaxation energy, where one vibration gives far too little, and other routes usually take over. An attractive centre often captures much faster through its hydrogen-like states.", "direct_multiphonon_cross_section_at_300_K_cm²": {"HSE06": 1.4e-22, "DD-r²SCAN": "under 1e-24", "HISS": 5.4e-24, "r²SCAN": 4.5e-22}, "in_HSE06": {"coupling_eV_per_u½Å": 0.054, "coupling_taken_at": "C_Si–P_Si(0)", "Sommerfeld_factor_at_300_K": 14.0, "coefficient_at_300_K_cm³_per_s": 1.9e-15, "cross_section_cm²": {"150 K": 1.7e-22, "450 K": 2.7e-22}, "its_activation_energy_near_300_K_eV": 0.02}}, "hole_capture": {"reaction": "C_Si–P_Si(0) + h⁺ → C_Si–P_Si(+1)", "centre": "neutral", "energy_released_eV": {"HSE06": 2.72, "DD-r²SCAN": 3.13, "HISS": 3.1, "r²SCAN": 2.09}, "Marcus's_barrier_eV": {"HSE06": 1.27, "DD-r²SCAN": 1.61, "HISS": 1.49, "r²SCAN": 0.63}, "emitted_light_eV": {"HSE06": 1.96, "DD-r²SCAN": 2.3, "HISS": 2.24, "r²SCAN": 1.35}, "its_width_at_0_K_eV": {"HSE06": 0.62, "DD-r²SCAN": 0.66, "HISS": 0.67, "r²SCAN": 0.6}, "absorbed_light_that_frees_the_carrier_eV": {"HSE06": 3.47, "DD-r²SCAN": 3.95, "HISS": 3.94, "r²SCAN": 2.81}, "doubts_on_the_cross_section": "In HSE06 the capture releases over three times its relaxation energy, where one vibration gives far too little, and other routes usually take over.", "direct_multiphonon_cross_section_at_300_K_cm²": {"HSE06": 5.9e-23, "DD-r²SCAN": 1.8e-24, "HISS": 6.4e-24, "r²SCAN": 4.5e-20}, "its_range_among_the_hybrids_in_decades": 1.5, "in_HSE06": {"coupling_eV_per_u½Å": 0.0097, "coupling_taken_at": "C_Si–P_Si(+1)", "Sommerfeld_factor_at_300_K": 1.0, "coefficient_at_300_K_cm³_per_s": 6.9e-16, "cross_section_cm²": {"150 K": 5.3e-23, "450 K": 1.3e-22}, "its_activation_energy_near_300_K_eV": 0.03}}, "agreement_between_methods": {"the_level_lies": {"in the gap's lower half": "HSE06, DD-r²SCAN, HISS and r²SCAN"}, "the_lower_barrier_on_the_curves_is": {"the hole's": "HSE06, DD-r²SCAN, HISS and r²SCAN"}, "the_electron's_capture_is": {"inverted": "HSE06, DD-r²SCAN, HISS and r²SCAN"}, "the_hole's_capture_is": {"inverted": "HSE06, DD-r²SCAN, HISS and r²SCAN"}, "range_of_λ_among_the_hybrids_as_percent_of_its_mean": 11}, "atoms_in_HSE06": {"orbital_that_takes_the_carrier": "By Löwdin's projections at x = 0.5 and one k-point, which can make like atoms differ, it has 53% on C1 (mostly p) and 11% on N1 (mostly p), and 2% on the half of the atoms that is furthest from the defect.", "bonds_and_near_distances_that_change_most_Å_from_+1_to_0": ["Si3–N1 1.847 → 1.763", "N1–C1 1.355 → 1.436", "Si2–N1 1.817 → 1.751", "N3–Si1 1.783 → 1.736", "N3–Si5 1.820 → 1.775", "Si4–N2 1.819 → 1.779"], "columns": "atom | place at x = 0, in Å from the defect's middle | move to x = 1, in Å | moments at x = 0 and 1, in μB | Bader charges likewise", "nearest_atoms": ["C1 | 0.01 -0.18 1.63 | -0.01 0.02 0.05 | 0.00 0.52 | 1.41 1.07", "P1 | -0.01 0.18 -1.63 | 0.01 0.01 -0.02 | 0.00 0.01 | 3.61 3.62", "N1 | 1.16 -0.84 1.36 | 0.05 -0.02 0.01 | 0.00 0.08 | -1.80 -1.91", "N2 | -1.22 -0.84 1.36 | -0.03 -0.02 0.01 | 0.00 0.06 | -1.84 -1.94", "N3 | -0.01 0.87 2.60 | -0.01 0.03 0.06 | 0.00 0.05 | -1.84 -1.94", "N4 | -0.01 1.11 -0.38 | 0.03 0.04 -0.07 | 0.00 0.03 | -2.19 -2.23", "N5 | 1.30 -0.86 -1.63 | 0.00 0.00 -0.04 | 0.00 0.00 | -2.31 -2.32", "N6 | -0.05 1.04 -3.08 | -0.01 0.00 -0.03 | 0.00 0.00 | -2.32 -2.33", "N7 | -1.33 -0.85 -1.65 | 0.00 0.01 -0.01 | 0.00 0.00 | -2.32 -2.33", "Si1 | 0.01 0.07 4.20 | -0.02 0.01 -0.01 | 0.00 0.04 | 3.18 3.18", "Si2 | 1.10 -2.65 1.27 | 0.01 0.04 0.02 | 0.00 0.02 | 3.18 3.18", "Si3 | 2.89 -0.19 1.30 | -0.04 -0.02 -0.01 | 0.00 0.02 | 3.17 3.18", "Si4 | -2.11 -1.33 -0.15 | 0.01 0.03 0.02 | 0.00 0.03 | 3.17 3.16", "Si5 | -0.24 2.67 2.63 | 0.01 -0.01 0.00 | 0.00 0.02 | 3.17 3.17"]}, "curves_in_HSE06": {"columns": "x | Q in u½Å | the cell's energy in eV above its own minimum, of C_Si–P_Si(+1) | of C_Si–P_Si(0). Brackets mark a point that the curve leaves out, as one charge's electrons are changing their state there or before it, and a dash one that wasn't obtained.", "points": ["-2.06 | -1.81 | 2.614 | 5.160", "-1.53 | -1.34 | 1.410 | 3.519", "-1.01 | -0.89 | 0.608 | 2.225", "-0.50 | -0.44 | 0.144 | 1.227", "0.00 | 0.00 | 0.000 | 0.546", "0.25 | 0.22 | 0.035 | 0.307", "0.50 | 0.44 | 0.141 | 0.136", "0.75 | 0.66 | 0.315 | 0.034", "1.00 | 0.88 | 0.557 | 0.000", "1.51 | 1.33 | 1.252 | 0.140", "2.59 | 2.28 | 3.650 | 1.403", "3.16 | 2.78 | 5.390 | 2.605"]}, "host_crystal": {"primitive_cell_Å": ["0.0000 0.0000 -2.9061", "3.8027 -6.5865 0.0000", "-7.6055 0.0000 0.0000"], "supercell_matrix": [[0, 2, 1], [0, 1, -1], [-4, -1, 0]], "nearest_image_Å": 13.2, "means_over_directions_in_r²SCAN": {"optical_permittivity": 4.02, "static_permittivity": 7.75, "mean_longitudinal_optical_phonon_meV": 130}, "masses_of_one_band_and_valley_in_HSE06": {"electron": {"density_of_states": 0.71, "harmonic_mean": 0.47}, "hole": {"density_of_states": 1.0, "harmonic_mean": 0.96}}}, "notes_on_the_results": {"notes_with_values_in_HSE06_unless_they_name_another_method": ["This C_Si–P_Si(+1) lies 0.34 eV above the lowest that was found at that charge, and so is metastable. The level between the two charges' lowest states is at 3.06 eV from the valence band's edge."]}, "run_times": ["HSE06 relaxation and search for lower electronic states in our DFT code, 4 runs (168 atoms): 16 to 32 s each on one H100.", "HSE06 in our DFT code: both charges' relaxations, the points of both curves, and the searches for lower electronic states (168 atoms): 126 s on one H100.", "HSE06 relaxation of the perfect supercell, and band edges in the primitive cell, in our DFT code (168 atoms): 27 s on one H200.", "HSE06 electron–phonon couplings with the band edges in our DFT code (168 atoms): 106 s on one H100.", "DD-r²SCAN in our DFT code: both charges' relaxations, the points of both curves, and the searches for lower electronic states (168 atoms): 176 s on one H100.", "DD-r²SCAN relaxation of the perfect supercell, and band edges in the primitive cell, in our DFT code (168 atoms): 17 s on one H200.", "HISS in our DFT code: both charges' relaxations, the points of both curves, and the searches for lower electronic states (168 atoms): 172 s on one H100.", "HISS relaxation of the perfect supercell, and band edges in the primitive cell, in our DFT code (168 atoms): 37 s on one H200.", "r²SCAN in our DFT code: both charges' relaxations, the points of both curves, and the searches for lower electronic states (168 atoms): 569 s on 32 vCPUs (AMD EPYC 9755).", "r²SCAN relaxation of the perfect supercell, and band edges in the primitive cell, in our DFT code (168 atoms): 12 s on 32 vCPUs (AMD EPYC)."]}